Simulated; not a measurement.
{"formula": "Lu5In3", "space_group": "P6_3/mcm", "property": "relaxed structure and formation energy", "method": {"name": "r²SCAN", "program": "dft", "known_error": "On alloys and other crystals with few anions or none in our tests, it missed measured formation enthalpies by 0.05 eV per atom and volumes by 1.5% on average. Its competing phases and elements may have used any of our builds. Put on one zero, their energies agreed within 0.13 meV per atom in nine of ten, but about one magnetic run in fifty ended in another state."}, "notes": ["A learned potential took the relaxation's first steps, and DFT finished it. No distortion of lower symmetry was looked for, except any that an order of spins or orbitals brings, so the crystal may be unstable against one.", "The hull is built from a list of measured and predicted phases of these elements, in the same method. Most of those were relaxed by a learned potential and then loosely by DFT, which in a few left the potential's cell as it was.", "The states at the Fermi level are averaged over about 0.1 eV.", "A label such as Lu1 counts that element's sites, in the structure's order.", "The formation energy is relative to hcp Lu (ferromagnetic in r²SCAN, unlike the real metal; the moments lower that metal by about 25 meV per Lu atom) and tetragonal In.", "A real form can lie above another if it is made at high pressure or temperature. DFT can also misrank two forms, as r²SCAN puts rutile above anatase, and hcp Co above bcc."], "values": {"formation_energy_eV_per_atom": -0.446, "energy_above_hull_meV_per_atom": 7, "cohesive_energy_eV_per_atom": 4.05, "band_gap_eV": 0.0, "states_at_fermi_level_per_eV_per_atom": 1.02, "unenhanced_sommerfeld_coefficient_mJ_per_K2_per_mol_of_atoms": 2.4, "density_g_per_cm3": 9.43, "volume_Å3_per_atom": 26.83, "magnetic_order": "none", "dimensions_of_bonding": 3, "is_polar": false, "nearest_neighbours_Å": {"Lu–In": 3.08}, "neighbours": {"Lu1": "6 In at 3.13 Å and 8 Lu (2 at 3.19 and 6 at 3.80 Å)", "Lu2": "5 In (2 at 3.08, 1 at 3.19 and 2 at 3.50 Å) and 10 Lu (2 at 3.62, 4 at 3.80 and 4 at 3.81 Å)", "In": "9 Lu at 3.08 to 3.50 Å and 2 In at 3.63 Å"}, "lowest_mixture_of_other_formulas": [{"formula": "Lu3In2", "space_group": "I4/mcm", "share_of_atoms": 0.625, "formation_energy_eV_per_atom": -0.477, "structure_is_by_analogy": true}, {"formula": "Lu2In", "space_group": "P6_3/mmc", "share_of_atoms": 0.375, "formation_energy_eV_per_atom": -0.412, "structure_is_from": "the Materials Project"}], "energy_above_that_mixture_meV_per_atom": 7}, "structure": {"cell": {"a": 8.821, "c": 6.372}, "sites": [["Lu", "4d", "1/3", "2/3", 0], ["Lu", "6g", 0.2369, 0, 0.25], ["In", "6g", 0.599, 0, 0.25]], "relaxed_in": "r²SCAN", "before_relaxation": {"source": "a calculated one from the Materials Project", "space_group": "P6_3/mcm", "cell": {"a": 8.863, "c": 6.501}, "sites": [["Lu", "4d", "1/3", "2/3", 0], ["Lu", "6g", 0.2491, 0, 0.25], ["In", "6g", 0.6073, 0, 0.25]]}}, "notes_on_the_results": {"notes": ["Another structure of this formula, one built by analogy with a form of Ho₅In₃, in space group I4/mcm, lies 6 meV per atom below the crystal. That structure has a formation energy of −0.452 eV per atom and 26.0 Å³ per atom, and is listed with 16 atoms in its primitive cell. On its own mesh of k-points, that structure's gap is zero in r²SCAN.", "The relaxed crystal is itself among the listed phases, one from the Materials Project, and the Materials Project or the COD lists a sample in its space group.", "No lower state came from starting with parallel or opposed spins."]}, "run_times": {"relaxation_and_ground_state": ["r²SCAN single point, 8 runs (16 atoms): from 25 s (96 k-points, light settings) to 63 s (288 k-points) on 4 vCPUs, summing to 6.2 min.", "r²SCAN single point, 9 runs (spin-polarised, light settings): from 25 s to 2.0 min (both of those: 16 atoms, 96 k-points) on 16 vCPUs, summing to 11 min.", "r²SCAN relaxation (16 atoms, 150 k-points, 5 steps): 23 s on 16 vCPUs (Intel Xeon).", "r²SCAN single point with band energies (16 atoms, 150 k-points, bands at 78 k-points): 38 s on 16 vCPUs (Intel Xeon).", "Together these used 3.5 vCPU-hours."]}}